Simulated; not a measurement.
{"formula": "Sr2CoNbO6", "space_group": "Fm-3m", "property": "spin–orbit splittings at the band edges", "method": {"name": "r²SCAN with spin–orbit coupling", "program": "dft", "known_error": "In our tests on 11 semiconductors with no atom heavier than tellurium, r²SCAN's split-off energies were typically 5% under the measured ones (in Carrier and Wei, arXiv:cond-mat/0403409), while its gaps are usually too narrow, and its spin splittings have had only one test against measurement (Sakano et al., arXiv:1205.3005)."}, "notes": ["The bands, and so the gap, were made self-consistent with spin–orbit coupling, with no atom moved.", "The crystal has an inversion, which with time reversal keeps every level twofold, so no band's spins are split.", "The remaining notes are on the crystal's structure and ground state.", "In a compound of low-spin Fe, Co or Ni without moments, the gap in r²SCAN+U can be too wide as well as too narrow."], "values": {"r²SCAN_gap_without_the_coupling_eV": 1.55, "r²SCAN_gap_with_the_coupling_eV": 1.52, "valence_top_at": "X", "conduction_bottom_at": "Γ", "valence_spin_splitting_meV": 0, "valence_spin_splitting_coefficient_α_eV_Å": 0, "conduction_spin_splitting_meV": 0, "conduction_spin_splitting_coefficient_α_eV_Å": 0}, "structure": {"cell": {"a": 7.771}, "sites": [["Sr", "8c", 0.25, 0.25, 0.25], ["Co", "4a", 0, 0, 0], ["Nb", "4b", 0.5, 0.5, 0.5], ["O", "24e", 0.2462, 0, 0]], "relaxed_in": "r²SCAN+U (U = 2.3 eV on Co)", "starting_structure": "a calculated one from the Materials Project"}, "ground_state": {"method": "r²SCAN+U", "program": "dft", "energy_above_hull_meV_per_atom": 0, "magnetic_order": "none"}, "notes_on_the_results": {"notes": ["Without the coupling, neither edge is a threefold level that lies clear of the other bands, so no split-off energy is given.", "The remaining notes are on the crystal's structure and ground state.", "The crystal's relaxation began in space group I4/mmm with 10 atoms in the primitive cell, and ended within 0.03 Å of the higher symmetry of space group Fm-3m."]}, "run_times": {"this_property": ["r²SCAN single point, 2 runs (10 atoms): 6 s (75 k-points) and 10 s (7×7×7 k-mesh) on 4 vCPUs (AMD EPYC).", "r²SCAN single point with band energies, 2 runs (10 atoms, 75 k-points): 5 s (bands at 14 k-points) and 14 s (bands at 64 k-points) on 4 vCPUs (AMD EPYC).", "r²SCAN+SOC single point with band energies (10 atoms, 75 k-points, with a search for the band edges over many further k-points): 12 s on 16 vCPUs (AMD EPYC).", "Together these used 5.5 vCPU-minutes."]}}